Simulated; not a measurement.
{"formula": "C9H8ClNO3", "space_group": "P-1", "property": "band gap", "method": {"name": "HSE06, without phonons or spin–orbit coupling, but for the values that name the coupling", "program": "dft", "known_error": "In our tests on crystals of molecules or rare-gas atoms, HSE06's gap was 2 to 4.6 eV narrower than our G₀W₀'s and 3.8 narrower than one measured band gap, though 0.3 above one edge of absorption."}, "notes": ["HSE06's band edges were sought on its k-mesh, at points where the ground state's bands lie at or near their edges, and where its own levels pointed to a narrower gap. So a place that symmetry doesn't fix is usually taken from those bands, and is only rough.", "Coordinates of k are in the reciprocal axes of the conventional cell."], "structure": {"cell": {"a": 6.787, "b": 7.27, "c": 10.597, "alpha": 98.09, "beta": 92.6, "gamma": 118.2}, "sites": [["C", "2i", 0.008, 0.137, 0.3167], ["C", "2i", 0.069, 0.2459, 0.443], ["C", "2i", 0.1331, 0.0484, 0.2624], ["C", "2i", 0.2568, 0.2671, 0.5165], ["C", "2i", 0.299, 0.521, 0.0893], ["C", "2i", 0.3221, 0.3771, 0.6506], ["C", "2i", 0.3218, 0.07, 0.3351], ["C", "2i", 0.3842, 0.1789, 0.4608], ["C", "2i", 0.3931, 0.737, 0.0524], ["H", "2i", 0.0313, 0.6878, 0.5152], ["H", "2i", 0.083, 0.9616, 0.1643], ["H", "2i", 0.141, 0.8827, 0.7387], ["H", "2i", 0.1581, 0.4927, 0.144], ["H", "2i", 0.2388, 0.4014, 0.0014], ["H", "2i", 0.3068, 0.9187, 0.9793], ["H", "2i", 0.4211, 0.0013, 0.2938], ["H", "2i", 0.4685, 0.803, 0.4827], ["O", "2i", 0.236, 0.7748, 0.0068], ["O", "2i", 0.4039, 0.1387, 0.9355], ["O", "2i", 0.467, 0.4987, 0.158], ["N", "2i", 0.4875, 0.3863, 0.7187], ["Cl", "2i", 0.1668, 0.4935, 0.7146]], "relaxed_in": "r²SCAN+rVV10", "starting_structure": "a measured one from the Crystallography Open Database"}, "values": {"band_gap_eV": 4.11, "gap_type": "indirect", "valence_top_at": "zone-boundary point k = (0.5, 0, −0.5)", "conduction_bottom_at": "near k = (0.33, −0.33, 0)", "least_direct_gap_eV": 4.25, "least_direct_gap_at": "zone-boundary point k = (0.5, 0, −0.5)", "band_gap_with_spin_orbit_eV": 4.11}, "ground_state": {"method": "r²SCAN+rVV10", "program": "dft", "energy_above_hull_meV_per_atom": 342, "band_gap_eV": 3.23, "magnetic_order": "none"}, "notes_on_the_results": {"notes": ["Spin–orbit coupling doesn't change the gap in r²SCAN on this structure, and so is taken not to change HSE06's."]}, "run_times": {"this_property": ["HSE06 single point with band energies (44 atoms, 18 k-points, bands at 8 k-points): 33 s on 16 vCPUs (Intel Xeon).", "r²SCAN single point, 2 runs (44 atoms): 6 s (24 k-points) and 17 s (90 k-points) on 16 vCPUs (Intel Xeon).", "r²SCAN single point with band energies, 2 runs (44 atoms, 24 k-points): 13 s (bands at 60 k-points) and 18 s (bands at 108 k-points) on 16 vCPUs (Intel Xeon).", "r²SCAN+SOC single point with band energies (44 atoms, 24 k-points, with a search for the band edges over many further k-points): 33 s on 16 vCPUs (Intel Xeon).", "Together these used 32 vCPU-minutes.", "Of these, the runs added for a study of the band edges with spin–orbit coupling (methods run: r²SCAN, r²SCAN+SOC) used 23 vCPU-minutes.", "A calculation may also rest on runs that weren't added for it."]}}